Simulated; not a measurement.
{"formula": "Ni3Pt", "space_group": "Pmmn", "property": "relaxed structure and formation energy", "method": {"name": "r²SCAN", "program": "dft", "known_error": "On magnetic metals in our tests, it missed measured formation enthalpies by 0.08 eV per atom and volumes by 2% on average. Its competing phases and elements may have used one too. Put on one zero, their energies agreed within 0.13 meV per atom in nine of ten, but about one magnetic run in fifty ended in another state."}, "notes": ["A learned potential took the relaxation's first steps, and DFT finished it. No distortion of lower symmetry was looked for, except any that an order of spins or orbitals brings, so the crystal may be unstable against one.", "The values with spin–orbit coupling rest on a further run, with no atom moved and the spins started along c. All the others leave it out.", "The hull is built from a list of measured and predicted phases of these elements, in the same method. Most of those were relaxed by a learned potential and then loosely by DFT, which in a few left the potential's cell as it was.", "In our tests the cohesive energies of 22 transition metals missed by 0.4 eV per atom on average, and a compound carries its elements' errors in proportion.", "The states at the Fermi level are averaged over about 0.1 eV.", "A label such as Ni1 counts that element's sites, in the structure's order.", "The formation energy is relative to ferromagnetic fcc Ni and fcc Pt.", "r²SCAN can give a metal moments that are too large, or that the real one lacks, and can choose the wrong order."], "values": {"formation_energy_eV_per_atom": -0.051, "energy_above_hull_meV_per_atom": 39, "cohesive_energy_eV_per_atom": 4.96, "band_gap_eV": 0.0, "states_at_fermi_level_per_eV_per_atom": 1.18, "unenhanced_sommerfeld_coefficient_mJ_per_K2_per_mol_of_atoms": 2.78, "density_g_per_cm3": 12.96, "volume_Å3_per_atom": 11.89, "magnetic_order": "ferromagnetic", "kind_of_order_is_decided_in_this_method": true, "net_moment_μB_per_formula_unit": 2.79, "formation_energy_with_spin_orbit_eV_per_atom": -0.048, "band_gap_with_spin_orbit_eV": 0.0, "states_at_fermi_level_with_spin_orbit_per_eV_per_atom": 1.21, "dimensions_of_bonding": 3, "is_polar": false, "nearest_neighbours_Å": {"Ni–Ni": 2.5, "Ni–Pt": 2.55}, "neighbours": {"Ni1": "8 Ni (2 at 2.50, 4 at 2.54 and 2 at 2.62 Å) and 4 Pt (2 at 2.57 and 2 at 2.60 Å) [anticuboctahedron]", "Ni2": "8 Ni at 2.50 to 2.62 Å and 4 Pt (1 at 2.55, 2 at 2.56 and 1 at 2.57 Å) [anticuboctahedron]", "Pt": "12 Ni at 2.55 to 2.60 Å [anticuboctahedron]"}, "shortest_distances_of_other_pairs_Å": {"Pt–Pt": 3.62}, "lowest_mixture_of_other_formulas": [{"formula": "Ni4Pt", "space_group": "I4/m", "share_of_atoms": 0.5, "formation_energy_eV_per_atom": -0.066, "structure_is_from": "Alexandria"}, {"formula": "Ni7Pt3", "space_group": "C2/m", "share_of_atoms": 0.5, "formation_energy_eV_per_atom": -0.093, "structure_is_from": "Alexandria"}], "energy_above_that_mixture_meV_per_atom": 29}, "measured": ["Measured on Ni0.75Pt0.25 (alloy): saturation moment per atom 0.44 μB."], "structure": {"origin_choice": 2, "cell": {"a": 4.186, "b": 5.132, "c": 4.428}, "sites": [["Ni", "2a", 0.25, 0.25, 0.1832], ["Ni", "4e", 0.25, 0.0003, 0.6683], ["Pt", "2b", 0.25, 0.75, 0.1645]], "relaxed_in": "r²SCAN", "before_relaxation": {"source": "a calculated one from the Alexandria database", "space_group": "Pmmn", "origin_choice": 2, "cell": {"a": 4.226, "b": 5.181, "c": 4.467}, "sites": [["Ni", "2a", 0.25, 0.25, 0.1785], ["Ni", "4e", 0.25, 0.0006, 0.6641], ["Pt", "2b", 0.25, 0.75, 0.1649]]}}, "notes_on_the_results": {"notes": ["The crystal lies 39 meV per atom above another structure of this formula, one from the Materials Project in space group Pm-3m. That structure has a formation energy of −0.090 eV per atom and 11.9 Å³ per atom, and is listed with 4 atoms in its primitive cell. On its own mesh of k-points, that structure's gap is zero in r²SCAN. The Materials Project or the COD lists a sample in that space group."]}, "run_times": {"relaxation_and_ground_state": ["The learned potential PET-OMat, first guess at the structure, which DFT may not use (8 atoms): 8 s on 4 vCPUs (Intel Xeon).", "r²SCAN single point, 8 runs (8 atoms): from 12 s (490 k-points, light settings) to 34 s (490 k-points, spin-polarised, light settings) on 4 vCPUs (AMD EPYC), summing to 3.3 min.", "r²SCAN single point, 11 runs (spin-polarised): from 13 s (16 atoms, 252 k-points, light settings) to 59 s (16 atoms, 448 k-points) on 16 vCPUs (AMD EPYC), summing to 4.0 min.", "r²SCAN relaxation, 4 runs (spin-polarised): from 19 s (8 atoms, 420 k-points, 5 steps) to 42 s (16 atoms, 216 k-points, 7 steps) on 16 vCPUs (AMD EPYC), summing to 1.9 min.", "r²SCAN single point, with its SCF unconverged, 2 runs (8 atoms, 490 k-points, spin-polarised, light settings): 4.2 to 4.4 min each on 4 vCPUs (AMD EPYC).", "r²SCAN single point, with its SCF unconverged, 2 runs (16 atoms, 256 k-points, spin-polarised, light settings): 3.2 min each on 16 vCPUs (AMD EPYC).", "r²SCAN single point, 9 runs (spin-polarised, light settings): from 27 s to 5.8 min (both of those: 16 atoms, 252 k-points) on 16 vCPUs (AMD EPYC), summing to 25 min.", "r²SCAN single point, 3 runs (8 atoms, 490 k-points, spin-polarised, light settings): 76 s to 2.5 min each on 4 vCPUs (AMD EPYC), summing to 6.0 min.", "r²SCAN single point, 2 runs (16 atoms, 256 k-points, spin-polarised, light settings): 3.3 to 3.4 min each on 32 vCPUs (AMD EPYC).", "r²SCAN relaxation (8 atoms, 420 k-points, spin-polarised, 8 steps): 4.1 min on 16 vCPUs (AMD EPYC).", "r²SCAN single point with band energies (8 atoms, 896 k-points, bands at 380 k-points, spin-polarised): 35 s on 16 vCPUs (AMD EPYC).", "r²SCAN single point with density of states (8 atoms, 216 k-points, 1,728-point k-mesh for the density of states, spin-polarised): 17 s on 16 vCPUs (AMD EPYC).", "r²SCAN+SOC single point with density of states (8 atoms, 216 k-points, 1,728-point k-mesh for the density of states): 2.6 min on 16 vCPUs (AMD EPYC).", "Together these used 17 vCPU-hours."]}}